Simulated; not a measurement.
{"material": "amorphous SiO₂/largely crystalline HfO₂ with an oxide layer of 75% Ca and 25% W", "family": "dipole layers between amorphous silica and largely crystalline hafnia", "design": {"dopant": "W", "codopant": "Ca", "share": 75}, "added_cations_1e14_per_cm2": {"Ca": 5.44, "W": 1.81}, "method": "Learned potentials made this structure. NEP89 quenched the two films, and PET-MAD relaxed them, and then, with every mass set to 25 u, melted the middle of the stack at 5000 K, held it at 3200 K for 4.5 ps, cooled it to 1400 K in 9 ps and then to 100 K, and relaxed it. r²SCAN at 500 eV (PAW, Γ point, dipole correction) then relaxed it for up to 12 steps, towards 0.12 eV/Å. Atoms tagged 0 stayed where the potentials put them, and those tagged 2 moved as one body. The undoped stacks' and crystalline oxides' values were calculated beforehand in the DFT code, with the same PAW files. A threshold shift is the vacuum step of a blank, which is the same stack with a layer of HfO₂, less this stack's.", "check_against_measurements": "This method missed its check: for six elements, differences between mean shifts were 0.32 V off, where 0.25 was allowed and predicting no change gives 0.44. That supports a large change's direction, and not its size. The other quantities are unchecked. No measured shift was compared for Ca. No measured shift was compared for W.", "limits": "There is no silicon channel, gate metal or fixed charge, and the layer was put at the interface by hand. The potentials have no explicit long-range electrostatics. PET-MAD's energies favour large dipoles more than r²SCAN's do, so it probably exaggerates differences between layers. The slab's free faces can set its gap. The melt's height is fixed by an assumed volume for each oxide, which the added thickness mostly repeats.", "note": "This is one small glass. Its step scatters from glass to glass by 0.6 to 1.2 V, depending on the layer, so only the mean of many is a prediction. A state's shares are as the DFT code divides it among the atoms, and another division would give other shares.", "zero_of_the_shifts": "The blank only adds HfO₂ to HfO₂, which should shift nothing, yet its vacuum step lies 0.26 ± 0.05 V from that of the stack with no layer, for an unknown cause. So the zero of these shifts is unsure by about that much, and those from the blank were mostly more negative than the measured ones.", "threshold_shift_of_all_cells_V": {"mean": -0.67, "standard_error": 0.084, "cells": 128, "mean_from_the_stack_with_no_layer": -0.406}, "r2SCAN": {"vacuum_step_hafnia_less_silica_eV": 0.172, "slab_gap_eV": 3.039, "highest_filled_state_shares": {"O": 0.95, "Si": 0.0, "Hf": 0.04, "Ca": 0.0, "W": 0.0}, "lowest_empty_state_shares": {"O": 0.39, "Si": 0.0, "Hf": 0.03, "Ca": 0.02, "W": 0.55}, "threshold_shift_V": -2.175, "largest_force_left_eV_per_angstrom": 0.062, "dopants": {"Ca": {"effective_coordination_number": 5.2, "oxygen_bond_angstrom": 2.348, "share_of_its_oxygens_on_Si": 0.38, "share_of_its_oxygens_on_Hf": 0.62}, "W": {"effective_coordination_number": 4.32, "oxygen_bond_angstrom": 1.842, "share_of_its_oxygens_on_Si": 0.1, "share_of_its_oxygens_on_Hf": 0.5}}, "Si_O_Si_bridges": 44, "oxygens_on_one_Si": 8, "O_O_bonds": 0}, "structure_from_the_learned_potentials": {"cell_angstrom": [10.5, 10.5, 30.0], "elements": "O O Si O Si Si Si O O O O Si O O O O O O O Si O Si O Si O Si Si O O Si O Si O O O O O Si O O Si O Si Si O O Si O O O O Si Si O O O Si O Si O O O O O O O O Si O Si Si O Hf O O Hf O Hf O O Hf O Hf O O O O O Hf Hf O O Hf O O O O Hf O O Hf O O O O O O O Hf Hf O O O O Hf O Hf O Hf Hf O O Hf Hf Hf O O Hf O O Hf O Hf O O O O Hf O Hf O O O O Ca O O O Ca O O O Ca O Ca W W Ca O O O O Ca O", "tags": "01110001101101101001010101101101101111000100010111111011000110001001110122111111122221211221121121211211112212212122222112221121222221112211212111111111111111111111", "positions_angstrom": [[1.367, 3.552, 9.372], [0.505, 5.021, 11.419], [7.014, 4.644, 9.797], [4.098, 3.058, 14.003], [2.68, 0.043, 7.577], [1.785, 3.06, 7.876], [7.221, 2.867, 6.261], [7.341, 9.9, 14.284], [9.089, 9.91, 11.293], [1.906, 1.447, 7.809], [6.313, 7.749, 14.366], [3.746, 8.273, 12.667], [5.672, 4.278, 8.964], [0.085, 1.584, 16.446], [4.511, 6.848, 12.853], [3.459, 10.0, 8.923], [4.736, 9.457, 13.283], [0.466, 3.497, 6.951], [2.461, 7.602, 8.903], [1.335, 1.182, 12.484], [6.526, 1.433, 5.86], [1.143, 7.784, 14.512], [8.234, 2.994, 7.613], [7.546, 9.971, 10.906], [9.153, 5.465, 6.883], [5.309, 6.397, 14.204], [6.784, 2.454, 11.506], [6.089, 9.77, 7.094], [7.045, 0.877, 11.491], [6.335, 9.091, 13.351], [8.081, 5.749, 9.201], [0.012, 9.194, 11.19], [0.671, 2.306, 11.511], [5.876, 3.805, 6.474], [0.953, 10.151, 12.105], [10.349, 7.619, 11.595], [6.671, 5.306, 11.264], [1.359, 3.694, 10.98], [10.291, 7.312, 8.196], [7.688, 7.738, 7.671], [4.943, 3.433, 7.784], [1.0, 3.932, 15.333], [8.811, 6.591, 8.004], [9.366, 3.856, 6.731], [3.839, 0.305, 6.429], [3.598, 8.471, 11.074], [5.399, 0.698, 6.826], [2.834, 3.8, 11.659], [8.826, 5.61, 12.793], [6.423, 5.267, 13.906], [2.428, 8.265, 13.608], [10.299, 6.162, 12.325], [7.373, 4.877, 12.665], [5.242, 8.067, 8.884], [7.511, 3.142, 10.219], [0.73, 1.53, 13.967], [3.756, 8.474, 9.455], [8.5, 3.417, 5.341], [6.584, 8.789, 8.261], [5.175, 2.62, 11.589], [0.518, 6.445, 13.75], [1.533, 9.385, 7.28], [3.312, 3.668, 7.574], [7.314, 9.8, 9.31], [6.795, 8.835, 11.814], [0.505, 9.265, 9.673], [5.182, 1.82, 8.016], [1.049, 2.336, 15.402], [7.503, 3.247, 12.754], [3.809, 2.746, 12.476], [1.046, 8.33, 8.459], [0.106, 8.965, 14.831], [8.515, 9.532, 23.124], [5.017, 0.467, 24.652], [6.748, 9.302, 19.064], [1.628, 0.847, 17.837], [1.54, 9.227, 21.042], [5.017, 5.334, 19.401], [8.501, 9.306, 20.995], [3.611, 9.016, 18.922], [10.413, 2.487, 20.392], [10.262, 5.4, 22.843], [1.51, 4.281, 23.128], [3.265, 0.144, 22.84], [3.263, 5.391, 22.834], [8.183, 4.287, 17.01], [10.265, 0.149, 22.832], [1.83, 1.594, 19.826], [10.412, 7.99, 20.608], [6.764, 6.867, 24.225], [1.512, 0.466, 24.653], [5.034, 1.524, 20.424], [5.002, 10.403, 19.174], [1.51, 2.908, 24.603], [10.221, 1.014, 18.9], [7.03, 1.425, 18.467], [5.009, 2.909, 24.606], [8.546, 5.246, 19.174], [3.262, 2.865, 22.646], [3.501, 6.454, 18.68], [6.83, 2.637, 20.573], [8.512, 5.72, 24.659], [1.55, 3.852, 20.998], [10.122, 3.869, 19.05], [4.963, 6.779, 20.819], [3.517, 3.886, 18.878], [10.263, 8.123, 22.646], [6.763, 8.121, 22.642], [6.8, 7.872, 20.536], [10.264, 6.87, 24.231], [5.014, 5.718, 24.648], [6.775, 6.362, 19.128], [10.265, 2.873, 22.645], [6.702, 3.889, 18.966], [3.264, 6.864, 24.221], [3.264, 8.117, 22.637], [10.265, 1.616, 24.226], [6.765, 0.148, 22.835], [6.765, 1.614, 24.23], [3.204, 7.892, 20.487], [8.364, 4.083, 20.96], [8.515, 0.466, 24.652], [1.514, 9.531, 23.124], [3.264, 1.614, 24.231], [8.558, 10.438, 19.215], [5.056, 4.053, 21.023], [8.513, 8.161, 24.598], [3.299, 2.765, 20.492], [5.013, 8.159, 24.596], [8.516, 2.908, 24.6], [5.013, 4.276, 23.128], [6.765, 5.396, 22.836], [8.514, 4.283, 23.13], [1.383, 9.518, 17.277], [8.485, 1.482, 20.644], [8.75, 6.751, 20.538], [1.516, 8.16, 24.597], [5.015, 9.53, 23.124], [5.036, 9.315, 21.008], [10.251, 8.246, 17.005], [1.516, 5.719, 24.654], [8.471, 9.689, 16.969], [6.759, 2.869, 22.649], [1.453, 6.774, 20.39], [3.38, 4.177, 15.787], [9.88, 8.871, 18.897], [10.01, 6.359, 17.926], [4.328, 6.177, 15.414], [9.286, 0.368, 14.981], [7.678, 1.864, 15.831], [8.627, 7.468, 15.82], [2.479, 1.919, 16.055], [9.777, 5.368, 15.746], [5.643, 9.78, 16.341], [1.526, 5.165, 18.943], [7.091, 8.614, 16.15], [7.075, 2.84, 17.159], [3.591, 7.893, 16.965], [6.213, 7.405, 16.999], [1.414, 7.153, 16.0], [3.747, 0.869, 17.926], [5.427, 3.172, 16.597], [4.556, 1.155, 15.692], [2.947, 1.321, 12.431]]}, "structure_after_r2SCAN": {"cell_angstrom": [10.5, 10.5, 30.0], "elements": "O O Si O Si Si Si O O O O Si O O O O O O O Si O Si O Si O Si Si O O Si O Si O O O O O Si O O Si O Si Si O O Si O O O O Si Si O O O Si O Si O O O O O O O O Si O Si Si O Hf O O Hf O Hf O O Hf O Hf O O O O O Hf Hf O O Hf O O O O Hf O O Hf O O O O O O O Hf Hf O O O O Hf O Hf O Hf Hf O O Hf Hf Hf O O Hf O O Hf O Hf O O O O Hf O Hf O O O O Ca O O O Ca O O O Ca O Ca W W Ca O O O O Ca O", "tags": "01110001101101101001010101101101101111000100010111111011000110001001110122111111122221211221121121211211112212212122222112221121222221112211212111111111111111111111", "positions_angstrom": [[1.367, 3.552, 9.372], [0.541, 5.016, 11.37], [7.027, 4.626, 9.795], [4.203, 2.995, 13.938], [2.68, 0.043, 7.577], [1.785, 3.06, 7.876], [7.221, 2.867, 6.261], [7.589, 9.774, 14.203], [9.128, 9.949, 11.271], [1.906, 1.447, 7.809], [6.48, 7.637, 14.332], [3.897, 8.227, 12.65], [5.672, 4.278, 8.964], [0.369, 1.418, 16.438], [4.653, 6.797, 12.813], [3.459, 10.0, 8.923], [4.903, 9.383, 13.287], [0.466, 3.497, 6.951], [2.461, 7.602, 8.903], [1.437, 1.15, 12.446], [6.526, 1.433, 5.86], [1.306, 7.696, 14.465], [8.234, 2.994, 7.613], [7.579, 9.946, 10.904], [9.153, 5.465, 6.883], [5.428, 6.333, 14.178], [6.822, 2.421, 11.454], [6.089, 9.77, 7.094], [7.027, 0.838, 11.47], [6.506, 8.991, 13.35], [8.081, 5.749, 9.201], [0.03, 9.193, 11.196], [0.72, 2.286, 11.519], [5.876, 3.805, 6.474], [1.007, 10.125, 12.091], [10.342, 7.618, 11.583], [6.712, 5.263, 11.267], [1.391, 3.678, 10.983], [10.291, 7.312, 8.196], [7.688, 7.738, 7.671], [4.943, 3.433, 7.784], [1.273, 3.812, 15.38], [8.811, 6.591, 8.004], [9.366, 3.856, 6.731], [3.839, 0.305, 6.429], [3.67, 8.465, 11.069], [5.399, 0.698, 6.826], [2.873, 3.789, 11.638], [8.887, 5.57, 12.75], [6.495, 5.159, 13.895], [2.567, 8.208, 13.558], [10.345, 6.148, 12.294], [7.446, 4.813, 12.65], [5.242, 8.067, 8.884], [7.541, 3.119, 10.164], [0.926, 1.474, 13.957], [3.756, 8.474, 9.455], [8.5, 3.417, 5.341], [6.584, 8.789, 8.261], [5.222, 2.64, 11.498], [0.634, 6.391, 13.679], [1.533, 9.385, 7.28], [3.312, 3.668, 7.574], [7.314, 9.8, 9.31], [6.895, 8.754, 11.782], [0.505, 9.265, 9.673], [5.182, 1.82, 8.016], [1.308, 2.215, 15.408], [7.578, 3.184, 12.692], [3.876, 2.722, 12.416], [1.046, 8.33, 8.459], [0.301, 8.889, 14.816], [8.858, 9.412, 23.07], [5.36, 0.348, 24.597], [7.069, 9.192, 18.985], [1.959, 0.685, 17.793], [1.874, 9.124, 20.977], [5.34, 5.26, 19.342], [8.822, 9.204, 20.934], [3.907, 8.944, 18.904], [10.762, 2.371, 20.337], [10.605, 5.28, 22.788], [1.854, 4.161, 23.074], [3.608, 0.024, 22.785], [3.606, 5.271, 22.779], [8.476, 4.196, 16.953], [10.608, 0.029, 22.777], [2.204, 1.497, 19.733], [10.741, 7.896, 20.563], [7.108, 6.747, 24.17], [1.856, 0.346, 24.598], [5.361, 1.428, 20.346], [5.327, 10.297, 19.131], [1.853, 2.788, 24.548], [10.584, 0.862, 18.886], [7.359, 1.339, 18.385], [5.353, 2.79, 24.552], [8.866, 5.143, 19.148], [3.606, 2.746, 22.592], [3.804, 6.381, 18.64], [7.155, 2.543, 20.526], [8.855, 5.6, 24.604], [1.884, 3.734, 20.932], [10.444, 3.739, 18.994], [5.288, 6.672, 20.766], [3.848, 3.8, 18.804], [10.606, 8.003, 22.591], [7.107, 8.001, 22.587], [7.127, 7.775, 20.488], [10.608, 6.75, 24.176], [5.357, 5.598, 24.593], [7.11, 6.267, 19.084], [10.608, 2.753, 22.59], [7.008, 3.786, 18.9], [3.608, 6.745, 24.166], [3.607, 7.997, 22.583], [10.608, 1.496, 24.172], [7.109, 0.028, 22.78], [7.108, 1.494, 24.175], [3.519, 7.78, 20.444], [8.682, 3.981, 20.901], [8.858, 0.346, 24.598], [1.857, 9.411, 23.069], [3.607, 1.494, 24.176], [8.875, 10.348, 19.175], [5.391, 3.955, 20.954], [8.856, 8.041, 24.543], [3.642, 2.683, 20.434], [5.356, 8.039, 24.541], [8.859, 2.788, 24.545], [5.356, 4.156, 23.073], [7.108, 5.276, 22.782], [8.857, 4.163, 23.075], [1.705, 9.345, 17.224], [8.811, 1.387, 20.578], [9.095, 6.644, 20.484], [1.859, 8.04, 24.542], [5.358, 9.41, 23.069], [5.395, 9.205, 20.948], [10.494, 8.14, 16.974], [1.859, 5.599, 24.599], [8.731, 9.566, 16.919], [7.102, 2.749, 22.594], [1.766, 6.668, 20.342], [3.64, 4.068, 15.841], [10.178, 8.77, 18.844], [10.3, 6.253, 17.876], [4.448, 6.125, 15.386], [9.5, 0.28, 14.973], [7.933, 1.791, 15.75], [8.847, 7.338, 15.767], [2.751, 1.779, 16.013], [10.086, 5.267, 15.754], [5.9, 9.646, 16.222], [1.838, 5.06, 18.903], [7.335, 8.473, 16.131], [7.357, 2.764, 17.1], [3.758, 7.852, 16.946], [6.441, 7.265, 16.962], [1.59, 7.01, 15.916], [4.095, 0.722, 17.815], [5.703, 3.096, 16.54], [4.847, 1.066, 15.642], [3.041, 1.287, 12.3]]}, "run_times": ["melt and quench of 2 cells with the learned potential PET-MAD, 64 runs (164 atoms): 2,000 to 4,723 s each on 4 vCPUs (AMD EPYC, Intel Xeon).", "r²SCAN relaxation, 128 runs (164 atoms): 108 to 701 s each on 16 vCPUs (AMD EPYC, Intel Xeon).", "HSE06 single point, 4 runs (164 atoms): 412 to 460 s each on 16 vCPUs (AMD EPYC)."]}